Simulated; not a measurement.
{"material": "TiB₂ on 6H-SiC(0001)", "family": "contacts to silicon carbide", "design": {"semiconductor": "6H-SiC", "face": "(0001)", "contact": "TiB2"}, "name": "TiB₂ on 6H-SiC(0001)", "semiconductor": "6H-SiC", "semiconductor_face": "(0001)", "contact": "TiB2", "contact_structure": "AlB₂ type", "contact_space_group": "P6/mmm", "spin": "none, so any magnetic order is left out", "terminating_element": null, "segregated_element": null, "method": "Periodic cells of alternating semiconductor and contact, each with two interfaces and its own orientation of the contact, which takes the strain. The learned potential PET-MAD chose each cell's endings and arrangement. Our DFT code then relaxed all but the semiconductor's middle in r²SCAN (PAW, 480 eV). A barrier joins r²SCAN's Fermi level to the bulk's HSE06 band edges through the electrostatic potential in that middle, with spin–orbit coupling in the valence edge. It is the named face's, and the interface energy is the mean of that face's and the opposite one's. The interface energy is against the bulk semiconductor and the strained contact, whose strain energy is the learned potential's, at the chemical potentials given, which are in the middle of any range that is left free, and against the pure element for any added atoms. That with no reservoir has each cell at the potentials that favour it least, of those that the two crystals allow. A relaxation has settled once its forces are under 0.12 eV/Å and the next step promises under 0.03 eV, or once they are under 0.35 eV/Å and two steps have gained under 0.03 eV.", "check_against_measurements": {"summary": "This method failed its comparison with measurements on such contacts. Against 8 published barriers of cleanly laid or reacted contacts on bare 6H-SiC, it was 0.39 eV off (root mean square), and 0.18 eV too high on average. Seven more, on oxygen-covered 3C-SiC, were 0.71 eV too low. Over all 15, the difference between two contacts was 0.51 eV off, which is worse than the 0.41 eV of predicting none, and had the right sign in only 12 of 23 pairs that differ by 0.2 eV or more. Most compounds, and interface energies, are unchecked. The calculated gaps are 0.11 to 0.14 eV under the measured ones in Hara's thesis (Kyoto University). So these values are this method's, and aren't known to be a real contact's.", "properties": {}}, "notes": ["with one cell, the barrier is that of the arrangement found, and another search could give a different one", "on this polar face the barrier is rough, as the potential's slope in the semiconductor's middle is followed in a straight line to the face", "every interface is clean and at 0 K; the search lets the outer 3 to 4 Å of each crystal mix, which for a reactive metal can take up most or all of the contact, as that may be only 11 Å thick", "the search is short and can miss the lowest arrangement, and the barriers have no image lowering or band bending", "the k-mesh is shifted to leave out the zone's centre, so states at a band's very edge aren't sampled; a negative barrier means that the Fermi level lies in the band, and its size is rough", "VASP supplied the band edges' small steps from the k-mesh to the true extrema, and the spin–orbit shift", "the search could add or remove outer atoms, so the element that meets the contact needn't be the one that usually ends this face"], "electron_barrier_eV": 0.76, "hole_barrier_eV": 2.14, "hse06_band_gap_eV": 2.91, "interface_energy_J_per_m2": 1.46, "interface_energy_with_no_reservoir_J_per_m2": 3.1, "values_are": "means over the cells", "cells_without_a_result": 0, "barrier_standard_error_eV": 0.27, "barrier_standard_error_is": "from the 0.27 eV by which such a contact's cells usually scatter", "chemical_potentials_against_the_elements_eV": {"Si": -0.36, "C": -0.36, "Ti": -1.68, "B": -0.84}, "cells": [{"contact_face": "(0001)", "contact_strains_percent": [1.7, 1.7], "area_angstrom2": 24.6, "formula": "C27B24Si27Ti15", "electron_barrier_eV": 0.76, "hole_barrier_eV": 2.14, "interface_energy_J_per_m2": 1.46, "rough_electron_barrier_at_the_opposite_face_eV": 0.15, "k_mesh": [6, 6, 1], "largest_force_eV_per_angstrom": 0.052, "relaxation_settled": true, "thickest_mixed_layer_angstrom": 0.0, "contact_atoms": 39, "contact_atoms_over_3.6_angstrom_from_the_semiconductors": 27, "structure_from_the_learned_potential": {"lattice_angstrom": [[0.0, 5.329, 0.0], [-4.615, -2.664, 0.0], [1.546, 2.673, 37.137]], "species": ["Ti", "Ti", "Ti", "B", "B", "B", "B", "B", "B", "Ti", "Ti", "Ti", "C", "C", "C", "Si", "Si", "Si", "C", "C", "C", "Si", "Si", "Si", "C", "C", "C", "Si", "Si", "Si", "C", "C", "C", "Si", "Si", "Si", "C", "C", "C", "Si", "Si", "Si", "C", "C", "C", "Si", "Si", "Si", "C", "C", "C", "Si", "Si", "Si", "C", "C", "C", "Si", "Si", "Si", "C", "C", "C", "Si", "Si", "Si", "Ti", "Ti", "Ti", "B", "B", "B", "B", "B", "B", "Ti", "Ti", "Ti", "B", "B", "B", "B", "B", "B", "Ti", "Ti", "Ti", "B", "B", "B", "B", "B", "B"], "cartesian_positions_angstrom": [[-3.078, -0.006, -15.169], [-0.001, 5.324, -15.169], [-1.54, 2.659, -15.169], [-0.001, 3.548, -13.585], [-1.54, 0.883, -13.585], [-3.078, 3.548, -13.585], [-3.078, 1.77, -13.559], [-1.539, 4.435, -13.559], [-0.001, 1.77, -13.559], [-1.537, 2.659, -12.013], [0.001, 5.324, -12.013], [-3.076, -0.005, -12.013], [-1.539, 0.887, -10.408], [-3.077, 3.551, -10.408], [-4.615, 0.887, -10.408], [-4.615, -0.889, -9.74], [-1.538, -0.889, -9.74], [-3.077, 1.775, -9.74], [-1.539, -0.888, -7.868], [-4.617, -0.889, -7.868], [-3.077, 1.775, -7.868], [-1.54, 2.664, -7.227], [-3.078, -0.001, -7.227], [-4.615, -2.665, -7.227], [-3.077, -0.001, -5.347], [-0.001, 0.001, -5.347], [-1.541, 2.664, -5.347], [-0.001, 1.777, -4.714], [-1.538, 4.44, -4.714], [-3.078, 1.776, -4.714], [0.0, 1.776, -2.831], [-1.538, 4.441, -2.831], [-3.077, 1.776, -2.831], [-1.538, 0.888, -2.204], [-3.077, -1.776, -2.204], [0.0, 3.553, -2.204], [-1.538, 0.888, -0.317], [-3.077, -1.776, -0.317], [0.0, 3.553, -0.317], [-3.077, 0.0, 0.314], [0.0, 0.0, 0.314], [-1.538, 2.664, 0.314], [-3.077, 0.0, 2.206], [0.0, 0.0, 2.206], [-1.538, 2.664, 2.206], [-1.538, 0.888, 2.831], [-3.077, -1.776, 2.831], [0.0, 3.553, 2.831], [-1.539, 0.889, 4.727], [-3.076, -1.775, 4.727], [-0.0, 3.553, 4.727], [-0.0, 1.777, 5.344], [-1.538, 4.442, 5.345], [-3.077, 1.777, 5.344], [-3.075, 1.778, 7.247], [-4.614, -0.888, 7.247], [-1.538, 4.442, 7.248], [-3.077, 0.002, 7.861], [-1.537, 2.665, 7.861], [-4.614, 2.665, 7.861], [-3.079, -0.0, 9.774], [-1.541, 2.664, 9.774], [-4.618, 2.664, 9.774], [-3.078, 1.776, 10.376], [-1.54, 4.44, 10.376], [-4.617, -0.889, 10.376], [-1.537, 2.666, 12.345], [-3.075, 0.001, 12.345], [-4.614, 2.666, 12.345], [-3.074, 3.555, 13.9], [-1.536, 0.891, 13.9], [-4.613, 0.891, 13.9], [-4.613, -0.886, 13.941], [-3.074, 1.778, 13.941], [-1.536, 4.443, 13.941], [-4.612, 2.667, 15.518], [-1.535, 2.667, 15.518], [-3.073, 0.002, 15.518], [-4.611, 0.891, 17.13], [-1.535, 0.891, 17.13], [-3.073, 3.555, 17.13], [-3.073, 1.778, 17.134], [-4.611, -0.886, 17.134], [-1.534, 4.443, 17.134], [-4.61, 2.667, 18.74], [-1.534, 2.667, 18.74], [-3.072, 0.003, 18.74], [-4.61, 0.891, 20.347], [-1.533, 0.891, 20.347], [-3.072, 3.556, 20.347], [-3.071, 1.779, 20.347], [-4.61, -0.886, 20.347], [-1.533, 4.443, 20.347]]}, "structure_relaxed_in_r2scan": {"lattice_angstrom": [[0.0, 5.329, 0.0], [-4.615, -2.664, 0.0], [1.54, 2.669, 37.088]], "species": ["Ti", "Ti", "Ti", "B", "B", "B", "B", "B", "B", "Ti", "Ti", "Ti", "C", "C", "C", "Si", "Si", "Si", "C", "C", "C", "Si", "Si", "Si", "C", "C", "C", "Si", "Si", "Si", "C", "C", "C", "Si", "Si", "Si", "C", "C", "C", "Si", "Si", "Si", "C", "C", "C", "Si", "Si", "Si", "C", "C", "C", "Si", "Si", "Si", "C", "C", "C", "Si", "Si", "Si", "C", "C", "C", "Si", "Si", "Si", "Ti", "Ti", "Ti", "B", "B", "B", "B", "B", "B", "Ti", "Ti", "Ti", "B", "B", "B", "B", "B", "B", "Ti", "Ti", "Ti", "B", "B", "B", "B", "B", "B"], "cartesian_positions_angstrom": [[-3.078, -0.0, -15.138], [-0.001, 5.328, -15.138], [-1.54, 2.664, -15.138], [-0.001, 3.552, -13.557], [-1.54, 0.888, -13.557], [-3.078, 3.552, -13.557], [-3.077, 1.776, -13.543], [-1.539, 4.44, -13.543], [-0.001, 1.776, -13.543], [-1.54, 2.664, -11.997], [-0.001, 5.328, -11.997], [-3.078, -0.0, -11.997], [-1.538, 0.887, -10.39], [-3.076, 3.552, -10.39], [-4.615, 0.887, -10.39], [-4.615, -0.889, -9.757], [-1.538, -0.889, -9.757], [-3.076, 1.775, -9.757], [-1.538, -0.889, -7.87], [-4.615, -0.889, -7.87], [-3.077, 1.776, -7.87], [-1.538, 2.664, -7.238], [-3.077, -0.001, -7.238], [-4.615, -2.665, -7.238], [-3.077, -0.0, -5.345], [0.0, -0.0, -5.346], [-1.538, 2.664, -5.345], [-0.0, 1.776, -4.718], [-1.538, 4.44, -4.718], [-3.077, 1.776, -4.718], [0.0, 1.776, -2.831], [-1.538, 4.441, -2.831], [-3.077, 1.776, -2.831], [-1.538, 0.888, -2.204], [-3.077, -1.776, -2.204], [0.0, 3.553, -2.204], [-1.538, 0.888, -0.317], [-3.077, -1.776, -0.317], [0.0, 3.553, -0.317], [-3.077, 0.0, 0.314], [0.0, 0.0, 0.314], [-1.538, 2.664, 0.314], [-3.077, 0.0, 2.206], [0.0, 0.0, 2.206], [-1.538, 2.664, 2.206], [-1.538, 0.888, 2.831], [-3.077, -1.776, 2.831], [0.0, 3.553, 2.831], [-1.538, 0.888, 4.715], [-3.077, -1.776, 4.715], [0.0, 3.552, 4.715], [0.0, 1.776, 5.346], [-1.538, 4.441, 5.346], [-3.077, 1.776, 5.346], [-3.076, 1.777, 7.231], [-4.614, -0.887, 7.232], [-1.538, 4.442, 7.231], [-3.076, 0.001, 7.866], [-1.538, 2.666, 7.866], [-4.614, 2.665, 7.866], [-3.075, 0.002, 9.75], [-1.537, 2.666, 9.75], [-4.613, 2.666, 9.75], [-3.075, 1.778, 10.392], [-1.537, 4.443, 10.392], [-4.614, -0.886, 10.392], [-1.534, 2.666, 12.382], [-3.073, 0.001, 12.382], [-4.611, 2.666, 12.382], [-3.073, 3.554, 13.927], [-1.535, 0.89, 13.927], [-4.611, 0.89, 13.927], [-4.613, -0.886, 13.943], [-3.074, 1.779, 13.943], [-1.536, 4.443, 13.943], [-4.612, 2.667, 15.555], [-1.536, 2.667, 15.555], [-3.074, 0.002, 15.555], [-4.612, 0.891, 17.148], [-1.536, 0.891, 17.148], [-3.074, 3.555, 17.148], [-3.075, 1.78, 17.147], [-4.614, -0.885, 17.147], [-1.537, 4.444, 17.147], [-4.613, 2.668, 18.748], [-1.537, 2.668, 18.748], [-3.075, 0.003, 18.748], [-4.613, 0.891, 20.348], [-1.536, 0.891, 20.348], [-3.075, 3.556, 20.348], [-3.076, 1.78, 20.344], [-4.614, -0.884, 20.344], [-1.538, 4.445, 20.344]]}}], "notes_on_the_results": {"notes": ["the search could add or remove atoms at the chemical potentials given, as if from a reservoir, and the interface energy includes what that gained; had the two crystals been their only source, with pure elements left over, the same cells would give 3.10 J/m², or less if those elements reacted in turn"]}, "run_times": ["structure search with the learned potential PET-MAD, 3 runs (93 to 210 atoms): 529 to 854 s each on 16 vCPUs (AMD EPYC, Intel Xeon).", "r²SCAN relaxation in our DFT code (93 atoms): 122 s on 16 vCPUs (AMD EPYC).", "r²SCAN single point in our DFT code (93 atoms): 127 s on 16 vCPUs (AMD EPYC)."]}